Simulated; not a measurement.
{"formula": "Fe6CoPt", "space_group": "R-3m", "property": "relaxed structure and formation energy", "method": {"name": "r²SCAN", "program": "dft", "known_error": "On magnetic metals in our tests, it missed measured formation enthalpies by 0.08 eV per atom and volumes by 2% on average. Its competing phases and elements may have used any of our builds. Put on one zero, their energies agreed within 0.13 meV per atom in nine of ten, but about one magnetic run in fifty ended in another state."}, "notes": ["A learned potential took the relaxation's first steps, and DFT finished it. No distortion of lower symmetry was looked for, except any that an order of spins or orbitals brings, so the crystal may be unstable against one.", "The values with spin–orbit coupling rest on a further run, with no atom moved and the spins started along c. All the others leave it out.", "The hull is built from a list of measured and predicted phases of these elements, in the same method. Most of those were relaxed by a learned potential and then loosely by DFT, which in a few left the potential's cell as it was.", "In our tests the cohesive energies of 22 transition metals missed by 0.4 eV per atom on average, and a compound carries its elements' errors in proportion.", "The states at the Fermi level are averaged over about 0.1 eV.", "A label such as Fe1 counts that element's sites, in the structure's order.", "The formation energy is relative to ferromagnetic bcc Fe, ferromagnetic fcc Co (lower in r²SCAN than its usual form) and fcc Pt.", "r²SCAN puts the magnetic metals Cr, Fe and Co too low in energy beside many of their compounds, so one that has been made can seem unstable, most of all where that element is among its competing phases. In our tests, the formation energies of CoSb, Co₂P, Zr₂Co, HfCo₂, FeGe, FeSi and Cr₃Si lay about 0.1 to 0.2 eV per atom above measured ones, but those of Pt's alloys with Cr or Fe (CrPt₃, FePt, FePt₃ and Fe₃Pt) lay about as far below.", "r²SCAN can give a metal moments that are too large, or that the real one lacks, and can choose the wrong order."], "caution": "Some of these results are doubtful; see the notes after them.", "structure": {"cell": {"a": 4.105, "c": 20.119}, "sites": [["Fe", "6c", 0, 0, 0.1207], ["Fe", "6c", 0, 0, 0.2505], ["Fe", "6c", 0, 0, 0.3714], ["Co", "3a", 0, 0, 0], ["Pt", "3b", 0, 0, 0.5]], "relaxed_in": "r²SCAN", "before_relaxation": {"source": "a calculated one from the Alexandria database", "space_group": "R-3m", "cell": {"a": 4.118, "c": 20.133}, "sites": [["Fe", "6c", 0, 0, 0.1203], ["Fe", "6c", 0, 0, 0.2503], ["Fe", "6c", 0, 0, 0.3713], ["Co", "3a", 0, 0, 0], ["Pt", "3b", 0, 0, 0.5]]}}, "values": {"formation_energy_eV_per_atom": -0.159, "energy_above_hull_meV_per_atom": 17, "cohesive_energy_eV_per_atom": 4.96, "band_gap_eV": 0.0, "states_at_fermi_level_per_eV_per_atom": 0.39, "unenhanced_sommerfeld_coefficient_mJ_per_K2_per_mol_of_atoms": 0.93, "density_g_per_cm3": 10.0, "volume_Å3_per_atom": 12.23, "magnetic_order": "ferromagnetic", "kind_of_order_is_decided_in_this_method": true, "net_moment_μB_per_formula_unit": 19.23, "formation_energy_with_spin_orbit_eV_per_atom": -0.158, "band_gap_with_spin_orbit_eV": 0.0, "states_at_fermi_level_with_spin_orbit_per_eV_per_atom": 0.4, "dimensions_of_bonding": 3, "is_polar": false, "nearest_neighbours_Å": {"Fe–Co": 2.43, "Fe–Fe": 2.43, "Fe–Pt": 2.54}, "neighbours": {"Fe1": "1 Co at 2.43 Å, 7 Fe (3 at 2.49, 1 at 2.61 and 3 at 2.90 Å) and 3 Pt at 2.54 Å", "Fe2": "8 Fe at 2.43 to 2.61 Å, 3 Co at 2.90 Å and 3 Pt at 2.91 Å", "Fe3": "10 Fe at 2.43 to 2.90 Å, 3 Co at 2.49 Å and 1 Pt at 2.59 Å", "Co": "14 Fe (2 at 2.43, 6 at 2.49 and 6 at 2.90 Å)", "Pt": "14 Fe (6 at 2.54, 2 at 2.59 and 6 at 2.91 Å)"}, "lowest_mixture_of_other_formulas": [{"formula": "Fe5Pt", "space_group": "Cmmm", "share_of_atoms": 0.643, "formation_energy_eV_per_atom": -0.16, "structure_is_from": "Alexandria"}, {"formula": "Fe9Co7", "space_group": "Pm-3m", "share_of_atoms": 0.286, "formation_energy_eV_per_atom": -0.205, "structure_is_from": "the Materials Project"}, {"formula": "Fe3Pt", "space_group": "Pm-3n", "share_of_atoms": 0.071, "formation_energy_eV_per_atom": -0.207, "structure_is_from": "Alexandria"}], "energy_above_that_mixture_meV_per_atom": 17}, "notes_on_the_results": {"notes": ["The Fe₃Pt in the mixture lies 52 meV per atom below a measured form, which is in space group Pm-3m (COD 1523353).", "Another structure of this formula, one from OQMD in space group P4/mmm, lies 2 meV per atom below the crystal, which counts as a tie, and has nearly the same volume."]}, "run_times": {"relaxation_and_ground_state": ["The learned potential PET-OMat, first guess at the structure, which DFT may not use (8 atoms): 7 s on 4 vCPUs (AMD EPYC).", "r²SCAN single point, 25 runs: from 8 s (8 atoms, 392 k-points, light settings) to 62 s (16 atoms, 196 k-points, spin-polarised, light settings) on 4 vCPUs (Intel Xeon), summing to 11 min.", "r²SCAN single point, 18 runs (spin-polarised): from 10 s to 25 s (both of those: 16 atoms, 196 k-points, light settings) on 16 vCPUs, summing to 4.7 min.", "r²SCAN relaxation, 4 runs (spin-polarised): from 10 s (8 atoms, 500 k-points, 5 steps) to 68 s (16 atoms, 224 k-points, 14 steps) on 16 vCPUs, summing to 2.0 min.", "r²SCAN single point with band energies (8 atoms, 864 k-points, bands at 213 k-points, spin-polarised): 15 s on 16 vCPUs (AMD EPYC).", "r²SCAN single point with density of states (8 atoms, 196 k-points, 1,568-point k-mesh for the density of states, spin-polarised): 12 s on 16 vCPUs (AMD EPYC).", "r²SCAN+SOC single point with density of states (8 atoms, 196 k-points, 1,568-point k-mesh for the density of states): 22 s on 16 vCPUs (AMD EPYC).", "Together these used 2.8 vCPU-hours."]}}